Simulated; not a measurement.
{"formula": "Pd8AgSn2", "space_group": "Immm", "property": "orbital make-up of the electronic states", "method": {"name": "r²SCAN, with Löwdin's projections of the states", "program": "our DFT code", "known_error": "In our tests on 61 crystals, our DFT code and VASP agreed within 0.05 eV on a centre and 1 point on a share nine times in ten, but another choice of orbitals often changes a share by 10 to 60% of itself, and typically moves a centre by 0.1 eV, or by 0.3 for an early metal's d and 0.7 for a metal's p."}, "notes": ["Our DFT code projects the states on free atoms' orbitals, made orthogonal by Löwdin's method, and our own script averages over energy, so counts and shares are approximate.", "A shell's centre is the mean energy of the middle 80% of its filled states, over all its element's atoms, and its marks are the means around their 10% and 90% points. Its count includes its share of the bonds, so a formally empty shell has one too.", "Energies are from the Fermi level, and states are counted down to −12 eV, or −17 for Sn 5s and Sn 5p. A shell may have gaps between its marks, so its centre is a mean and needn't be a level. Weight in a distant band can pull a mark far out, and the centre too.", "Densities of states are of both spins, and are converged to about 5%, except beside narrow peaks and in dips. Those at the Fermi level are averaged over about 0.1 eV, so beside a steep edge they take in its tail.", "The rest of the states lies in shells that aren't named, such as most elements' outer s, or in no orbital, as between the atoms. Most metals' empty p shells aren't projected on, so their neighbours' counts and shares take in part of that weight.", "These states are calculated without spin–orbit coupling, which would split Sn 5p."], "values": {"filled_shells": {"Pd 4d": {"electrons_per_atom": 9.4, "centre_eV": -2.58, "lower_mark_eV": -4.6, "upper_mark_eV": -1.0}, "Ag 4d": {"electrons_per_atom": 9.8, "centre_eV": -4.3, "lower_mark_eV": -5.2, "upper_mark_eV": -2.0}, "Sn 5s": {"electrons_per_atom": 1.3, "centre_eV": -8.18, "lower_mark_eV": -9.4, "upper_mark_eV": -2.3}, "Sn 5p": {"electrons_per_atom": 2.5, "centre_eV": -3.98, "lower_mark_eV": -5.6, "upper_mark_eV": -0.9}}, "states_at_the_fermi_level_per_eV_per_atom": 0.33, "mean_states_per_eV_per_atom_in_ranges_from_the_fermi_level": {"−1.5 to 0 eV": 1.25, "−0.3 to 0 eV": 0.33, "0 to 0.3 eV": 0.34, "0 to 1.5 eV": 0.31}, "shares_at_the_fermi_level_percent": {"Pd 4d": 53, "Sn 5p": 19, "Sn 5s": 5, "Ag 4d": 3, "the rest": 21}, "states_at_the_fermi_level_per_eV_per_atom_of_its_element": {"Pd 4d": 0.23, "Ag 4d": 0.093, "Sn 5s": 0.087, "Sn 5p": 0.35}}, "structure": {"cell": {"a": 4.168, "b": 7.267, "c": 12.021}, "sites": [["Pd", "4g", 0, 0.2909, 0], ["Pd", "4i", 0, 0, 0.1529], ["Pd", "8l", 0, 0.2295, 0.3404], ["Ag", "2b", 0, 0.5, 0.5], ["Sn", "4j", 0.5, 0, 0.3146]], "relaxed_in": "r²SCAN", "starting_structure": "a calculated one from the Alexandria database"}, "ground_state": {"method": "r²SCAN", "program": "our DFT code", "energy_above_hull_meV_per_atom": 43, "magnetic_order": "none"}, "notes_on_the_results": {"notes": ["Within 1.5 eV of the Fermi level the density of states, per eV and atom and averaged over about 0.1 eV, is highest (2.27) at −1.35 eV. Within 1.5 eV of the Fermi level it is lowest (0.25) at +0.75 eV."]}, "run_times": {"this_property": ["Our DFT code, r²SCAN single point with density of states (11 atoms, 9×9×9 k-mesh, 17×17×17 k-mesh for the density of states): 1.7 min on 16 vCPUs (Intel Xeon)."]}}